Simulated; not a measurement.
{"formula": "Mn3NiIr4", "space_group": "Pmmm", "property": "Bader charges", "method": {"name": "r²SCAN, with Bader's analysis of the density", "program": "our DFT code", "known_error": "In our tests on over 100 crystals, our DFT code's and VASP's mean charges of an element differed by 0.01 e in the median, and by about 0.3 e at most, in perchlorates, where our DFT code's match a calculation with all the electrons."}, "notes": ["Sites are numbered by element in the order of the structure's list, and are given only where an element's atoms differ by 0.05 e or more.", "A Bader charge is not an oxidation state: in a salt it's usually smaller, and in an alloy it also counts how the atoms share the space.", "Our own script averages the atoms' charges, and gives any maximum of the density on a bond between two like atoms of a non-metal or metalloid to those atoms.", "Electrons between the atoms, as in an electride, count as an atom's unless the density has a maximum there.", "The values leave out spin–orbit coupling.", "The remaining notes are on the crystal's structure and ground state.", "r²SCAN can give a metal moments that are too large, or that the real one lacks, and can choose the wrong order.", "r²SCAN's large moments on Mn made several metals' volumes over 5% too large in our tests."], "values": {"mean_charges_e": {"Mn": 0.89, "Ni": 0.19, "Ir": -0.71}, "charges_of_unlike_sites_e": {"Ir1": -0.82, "Ir2": -0.6, "Ir3": -0.71}, "mean_basin_volumes_Å3": {"Mn": 9.4, "Ni": 10.2, "Ir": 17.0}}, "structure": {"cell": {"a": 3.603, "b": 3.833, "c": 7.683}, "sites": [["Mn", "1a", 0, 0, 0], ["Mn", "2r", 0, 0.5, 0.2548], ["Ni", "1c", 0, 0, 0.5], ["Ir", "1f", 0.5, 0.5, 0], ["Ir", "1h", 0.5, 0.5, 0.5], ["Ir", "2s", 0.5, 0, 0.2521]], "relaxed_in": "r²SCAN", "starting_structure": "a calculated one from the Alexandria database"}, "ground_state": {"method": "r²SCAN", "program": "our DFT code", "energy_above_hull_meV_per_atom": 15, "magnetic_order": "ferrimagnetic"}, "run_times": {"this_property": ["Our DFT code, r²SCAN single point with Bader charges (8 atoms, 880 k-points, spin-polarised): 44 s on 16 vCPUs (AMD EPYC)."]}}